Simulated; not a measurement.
{"series": "dissociative adsorption, as the face changes (reaction: NH₃(g) → NH₂* + H*; crystal: Si; cover of the other sites: H)", "what_changes": "the face", "about": "These values are gathered from the members' own records, and the series may have further members that aren't given here. A pair of members is compared in the methods that have both. The methods disagree on it if two put it in opposite orders, each by more than any stated margin, and it's otherwise too close to tell if one is within that margin. Signs are counted likewise. A percentage is null where the mean size is within the margin. Agreement between methods doesn't show that they're right.", "quantities": [{"quantity": "the barrier from the lowest earlier minimum on the surface to the saddle, in eV", "methods_and_checks": [{"for": ["(001)-2×1 with rebonded SB steps, at two neighbouring rebonded atoms at a step's foot (bare Si and bare Si)", "(001)-2×1 with unrebonded SB steps, at two neighbouring atoms of a step's edge (bare Si and bare Si)", "(111), at two neighbouring top atoms (bare Si and bare Si)"], "about": "Plane-wave PAW DFT on slabs in the DFT code, with no zero-point terms. A learned potential proposed the structures, r²SCAN+rVV10 converged them, and any other method is a single point on those. This sort of step missed our check against measurements. Against 3 measured activation energies of hydrides' and HCl's sticking on Si(001) and Ge(001), with zero-point terms added and the lowest of our mechanisms for each, r²SCAN+rVV10 was off by 0.33 eV on average (98% of their mean size), and too low in each. On the same structures the error was 0.26 eV (77%) in HSE06-D3(BJ), 0.21 eV (62%) in rev-vdW-DF2, 0.19 eV (57%) in RPBE. An apparent activation energy of sticking is only a rough measure of the saddle's energy from the gas. RPBE has no dispersion term, so can put a state that dispersion binds, as it does a large adsorbed molecule, far too high. The methods' agreement is therefore also counted without it."}, {"for": ["(001)-2×1, at the two atoms of one dimer (bare Si and bare Si)", "(110), at two bonded surface atoms (bare Si and bare Si)"], "about": "Plane-wave PAW DFT on slabs in the DFT code, with no zero-point terms. A learned potential proposed the structures, r²SCAN+rVV10 converged them, and any other method is a single point on those. This sort of step missed our check against measurements. Against 3 measured activation energies of hydrides' and HCl's sticking on Si(001) and Ge(001), with zero-point terms added and the lowest of our mechanisms for each, r²SCAN+rVV10 was off by 0.33 eV on average (98% of their mean size), and too low in each. On the same structures the error was 0.26 eV (77%) in HSE06-D3(BJ), 0.21 eV (62%) in rev-vdW-DF2, 0.19 eV (57%) in RPBE. An apparent activation energy of sticking is only a rough measure of the saddle's energy from the gas. RPBE has no dispersion term, so can put a state that dispersion binds, as it does a large adsorbed molecule, far too high. The methods' agreement is therefore also counted without it. A value “on a cluster” is a hybrid's on the slab, corrected to the named method on a cluster that is cut from it, and so isn't independent of that hybrid's."}], "members": [{"member": "(001)-2×1 with rebonded SB steps, at two neighbouring rebonded atoms at a step's foot (bare Si and bare Si)", "r²SCAN+rVV10": 0.35, "HSE06-D3(BJ)": 0.44, "rev-vdW-DF2": 0.36, "RPBE": 0.39}, {"member": "(001)-2×1 with unrebonded SB steps, at two neighbouring atoms of a step's edge (bare Si and bare Si)", "note": "Its own record lists a doubt.", "r²SCAN+rVV10": 0.42, "HSE06-D3(BJ)": 0.56, "rev-vdW-DF2": 0.41, "RPBE": 0.44}, {"member": "(001)-2×1, at the two atoms of one dimer (bare Si and bare Si)", "r²SCAN+rVV10": 0.79, "CCSD(T) on a cluster": 0.99, "HSE06-D3(BJ)": 0.9, "rev-vdW-DF2": 0.77, "RPBE": 0.79, "ωB97M-V on a cluster": 1.03}, {"member": "(110), at two bonded surface atoms (bare Si and bare Si)", "r²SCAN+rVV10": 1.02, "CCSD(T) on a cluster": 1.22, "HSE06-D3(BJ)": 1.16, "rev-vdW-DF2": 1.01, "RPBE": 1.0, "ωB97M-V on a cluster": 1.28}, {"member": "(111), at two neighbouring top atoms (bare Si and bare Si)", "r²SCAN+rVV10": 0.44, "HSE06-D3(BJ)": 0.55, "rev-vdW-DF2": 0.42, "RPBE": 0.46}], "agreement": {"margin": 0.03, "all methods but RPBE and CCSD(T) on a cluster and ωB97M-V on a cluster": {"on_each_member's_sign": {"agree": 5, "disagree": 0}, "on_each_pair's_order": {"agree": 9, "disagree": 0, "too_close_to_tell": 1}}, "all methods": {"on_each_member's_sign": {"agree": 5, "disagree": 0}, "on_each_pair's_order": {"agree": 9, "disagree": 0, "too_close_to_tell": 1}}, "HSE06-D3(BJ) against r²SCAN+rVV10": {"on_each_member's_sign": {"agree": 5, "disagree": 0}, "on_each_pair's_order": {"agree": 9, "disagree": 0, "too_close_to_tell": 1}, "mean_difference": 0.118, "mean_absolute_difference_as_percent_of_the_mean_size": 19.5, "mean_absolute_difference_in_changes_between_members_as_percent_of_their_mean_size": 7.6}, "rev-vdW-DF2 against r²SCAN+rVV10": {"on_each_member's_sign": {"agree": 5, "disagree": 0}, "on_each_pair's_order": {"agree": 9, "disagree": 0, "too_close_to_tell": 1}, "mean_difference": -0.01, "mean_absolute_difference_as_percent_of_the_mean_size": 2.3, "mean_absolute_difference_in_changes_between_members_as_percent_of_their_mean_size": 4.1}, "RPBE against r²SCAN+rVV10": {"on_each_member's_sign": {"agree": 5, "disagree": 0}, "on_each_pair's_order": {"agree": 9, "disagree": 0, "too_close_to_tell": 1}, "mean_difference": 0.012, "mean_absolute_difference_as_percent_of_the_mean_size": 3.3, "mean_absolute_difference_in_changes_between_members_as_percent_of_their_mean_size": 8.2}, "CCSD(T) on a cluster against r²SCAN+rVV10": {"on_each_member's_sign": {"agree": 2, "disagree": 0}, "on_each_pair's_order": {"agree": 1, "disagree": 0}, "mean_difference": 0.2, "mean_absolute_difference_as_percent_of_the_mean_size": 22.1, "mean_absolute_difference_in_changes_between_members_as_percent_of_their_mean_size": 0.0}, "ωB97M-V on a cluster against r²SCAN+rVV10": {"on_each_member's_sign": {"agree": 2, "disagree": 0}, "on_each_pair's_order": {"agree": 1, "disagree": 0}, "mean_difference": 0.25, "mean_absolute_difference_as_percent_of_the_mean_size": 27.6, "mean_absolute_difference_in_changes_between_members_as_percent_of_their_mean_size": 8.7}}}, {"quantity": "the largest rise on the whole way from the reactants to the products, any desorption included, in eV", "methods_and_checks": [{"for": ["(001)-2×1 with rebonded SB steps, at two neighbouring rebonded atoms at a step's foot (bare Si and bare Si)", "(001)-2×1 with unrebonded SB steps, at two neighbouring atoms of a step's edge (bare Si and bare Si)", "(111), at two neighbouring top atoms (bare Si and bare Si)"], "about": "Plane-wave PAW DFT on slabs in the DFT code, with no zero-point terms. A learned potential proposed the structures, r²SCAN+rVV10 converged them, and any other method is a single point on those. This sort of step missed our check against measurements. Against 3 measured activation energies of hydrides' and HCl's sticking on Si(001) and Ge(001), with zero-point terms added and the lowest of our mechanisms for each, r²SCAN+rVV10 was off by 0.33 eV on average (98% of their mean size), and too low in each. On the same structures the error was 0.26 eV (77%) in HSE06-D3(BJ), 0.21 eV (62%) in rev-vdW-DF2, 0.19 eV (57%) in RPBE. An apparent activation energy of sticking is only a rough measure of the saddle's energy from the gas. RPBE has no dispersion term, so can put a state that dispersion binds, as it does a large adsorbed molecule, far too high. The methods' agreement is therefore also counted without it."}, {"for": ["(001)-2×1, at the two atoms of one dimer (bare Si and bare Si)", "(110), at two bonded surface atoms (bare Si and bare Si)"], "about": "Plane-wave PAW DFT on slabs in the DFT code, with no zero-point terms. A learned potential proposed the structures, r²SCAN+rVV10 converged them, and any other method is a single point on those. This sort of step missed our check against measurements. Against 3 measured activation energies of hydrides' and HCl's sticking on Si(001) and Ge(001), with zero-point terms added and the lowest of our mechanisms for each, r²SCAN+rVV10 was off by 0.33 eV on average (98% of their mean size), and too low in each. On the same structures the error was 0.26 eV (77%) in HSE06-D3(BJ), 0.21 eV (62%) in rev-vdW-DF2, 0.19 eV (57%) in RPBE. An apparent activation energy of sticking is only a rough measure of the saddle's energy from the gas. RPBE has no dispersion term, so can put a state that dispersion binds, as it does a large adsorbed molecule, far too high. The methods' agreement is therefore also counted without it. A value “on a cluster” is a hybrid's on the slab, corrected to the named method on a cluster that is cut from it, and so isn't independent of that hybrid's."}], "members": [{"member": "(001)-2×1 with rebonded SB steps, at two neighbouring rebonded atoms at a step's foot (bare Si and bare Si)", "r²SCAN+rVV10": 0.35, "HSE06-D3(BJ)": 0.44, "rev-vdW-DF2": 0.36, "RPBE": 0.39}, {"member": "(001)-2×1 with unrebonded SB steps, at two neighbouring atoms of a step's edge (bare Si and bare Si)", "note": "Its own record lists a doubt.", "r²SCAN+rVV10": 0.42, "HSE06-D3(BJ)": 0.56, "rev-vdW-DF2": 0.41, "RPBE": 0.44}, {"member": "(001)-2×1, at the two atoms of one dimer (bare Si and bare Si)", "r²SCAN+rVV10": 0.79, "CCSD(T) on a cluster": 0.99, "HSE06-D3(BJ)": 0.9, "rev-vdW-DF2": 0.77, "RPBE": 0.79, "ωB97M-V on a cluster": 1.03}, {"member": "(110), at two bonded surface atoms (bare Si and bare Si)", "r²SCAN+rVV10": 1.02, "CCSD(T) on a cluster": 1.22, "HSE06-D3(BJ)": 1.16, "rev-vdW-DF2": 1.01, "RPBE": 1.0, "ωB97M-V on a cluster": 1.28}, {"member": "(111), at two neighbouring top atoms (bare Si and bare Si)", "r²SCAN+rVV10": 0.44, "HSE06-D3(BJ)": 0.55, "rev-vdW-DF2": 0.42, "RPBE": 0.46}], "agreement": {"margin": 0.03, "all methods but RPBE and CCSD(T) on a cluster and ωB97M-V on a cluster": {"on_each_member's_sign": {"agree": 5, "disagree": 0}, "on_each_pair's_order": {"agree": 9, "disagree": 0, "too_close_to_tell": 1}}, "all methods": {"on_each_member's_sign": {"agree": 5, "disagree": 0}, "on_each_pair's_order": {"agree": 9, "disagree": 0, "too_close_to_tell": 1}}, "HSE06-D3(BJ) against r²SCAN+rVV10": {"on_each_member's_sign": {"agree": 5, "disagree": 0}, "on_each_pair's_order": {"agree": 9, "disagree": 0, "too_close_to_tell": 1}, "mean_difference": 0.118, "mean_absolute_difference_as_percent_of_the_mean_size": 19.5, "mean_absolute_difference_in_changes_between_members_as_percent_of_their_mean_size": 7.6}, "rev-vdW-DF2 against r²SCAN+rVV10": {"on_each_member's_sign": {"agree": 5, "disagree": 0}, "on_each_pair's_order": {"agree": 9, "disagree": 0, "too_close_to_tell": 1}, "mean_difference": -0.01, "mean_absolute_difference_as_percent_of_the_mean_size": 2.3, "mean_absolute_difference_in_changes_between_members_as_percent_of_their_mean_size": 4.1}, "RPBE against r²SCAN+rVV10": {"on_each_member's_sign": {"agree": 5, "disagree": 0}, "on_each_pair's_order": {"agree": 9, "disagree": 0, "too_close_to_tell": 1}, "mean_difference": 0.012, "mean_absolute_difference_as_percent_of_the_mean_size": 3.3, "mean_absolute_difference_in_changes_between_members_as_percent_of_their_mean_size": 8.2}, "CCSD(T) on a cluster against r²SCAN+rVV10": {"on_each_member's_sign": {"agree": 2, "disagree": 0}, "on_each_pair's_order": {"agree": 1, "disagree": 0}, "mean_difference": 0.2, "mean_absolute_difference_as_percent_of_the_mean_size": 22.1, "mean_absolute_difference_in_changes_between_members_as_percent_of_their_mean_size": 0.0}, "ωB97M-V on a cluster against r²SCAN+rVV10": {"on_each_member's_sign": {"agree": 2, "disagree": 0}, "on_each_pair's_order": {"agree": 1, "disagree": 0}, "mean_difference": 0.25, "mean_absolute_difference_as_percent_of_the_mean_size": 27.6, "mean_absolute_difference_in_changes_between_members_as_percent_of_their_mean_size": 8.7}}}, {"quantity": "the saddle's energy from the gas, in eV", "methods_and_checks": [{"for": ["(001)-2×1 with rebonded SB steps, at two neighbouring rebonded atoms at a step's foot (bare Si and bare Si)", "(001)-2×1 with unrebonded SB steps, at two neighbouring atoms of a step's edge (bare Si and bare Si)", "(111), at two neighbouring top atoms (bare Si and bare Si)"], "about": "Plane-wave PAW DFT on slabs in the DFT code, with no zero-point terms. A learned potential proposed the structures, r²SCAN+rVV10 converged them, and any other method is a single point on those. This sort of step missed our check against measurements. Against 3 measured activation energies of hydrides' and HCl's sticking on Si(001) and Ge(001), with zero-point terms added and the lowest of our mechanisms for each, r²SCAN+rVV10 was off by 0.33 eV on average (98% of their mean size), and too low in each. On the same structures the error was 0.26 eV (77%) in HSE06-D3(BJ), 0.21 eV (62%) in rev-vdW-DF2, 0.19 eV (57%) in RPBE. An apparent activation energy of sticking is only a rough measure of the saddle's energy from the gas. RPBE has no dispersion term, so can put a state that dispersion binds, as it does a large adsorbed molecule, far too high. The methods' agreement is therefore also counted without it."}, {"for": ["(001)-2×1, at the two atoms of one dimer (bare Si and bare Si)", "(110), at two bonded surface atoms (bare Si and bare Si)"], "about": "Plane-wave PAW DFT on slabs in the DFT code, with no zero-point terms. A learned potential proposed the structures, r²SCAN+rVV10 converged them, and any other method is a single point on those. This sort of step missed our check against measurements. Against 3 measured activation energies of hydrides' and HCl's sticking on Si(001) and Ge(001), with zero-point terms added and the lowest of our mechanisms for each, r²SCAN+rVV10 was off by 0.33 eV on average (98% of their mean size), and too low in each. On the same structures the error was 0.26 eV (77%) in HSE06-D3(BJ), 0.21 eV (62%) in rev-vdW-DF2, 0.19 eV (57%) in RPBE. An apparent activation energy of sticking is only a rough measure of the saddle's energy from the gas. RPBE has no dispersion term, so can put a state that dispersion binds, as it does a large adsorbed molecule, far too high. The methods' agreement is therefore also counted without it. A value “on a cluster” is a hybrid's on the slab, corrected to the named method on a cluster that is cut from it, and so isn't independent of that hybrid's."}], "members": [{"member": "(001)-2×1 with rebonded SB steps, at two neighbouring rebonded atoms at a step's foot (bare Si and bare Si)", "r²SCAN+rVV10": -0.97, "HSE06-D3(BJ)": -0.94, "rev-vdW-DF2": -1.05, "RPBE": -0.62}, {"member": "(001)-2×1 with unrebonded SB steps, at two neighbouring atoms of a step's edge (bare Si and bare Si)", "note": "Its own record lists a doubt.", "r²SCAN+rVV10": -1.02, "HSE06-D3(BJ)": -0.98, "rev-vdW-DF2": -1.11, "RPBE": -0.53}, {"member": "(001)-2×1, at the two atoms of one dimer (bare Si and bare Si)", "r²SCAN+rVV10": -0.62, "CCSD(T) on a cluster": -0.36, "HSE06-D3(BJ)": -0.53, "rev-vdW-DF2": -0.51, "RPBE": -0.13, "ωB97M-V on a cluster": -0.43}, {"member": "(110), at two bonded surface atoms (bare Si and bare Si)", "r²SCAN+rVV10": -0.55, "CCSD(T) on a cluster": -0.3, "HSE06-D3(BJ)": -0.43, "rev-vdW-DF2": -0.42, "RPBE": 0.03, "ωB97M-V on a cluster": -0.32}, {"member": "(111), at two neighbouring top atoms (bare Si and bare Si)", "r²SCAN+rVV10": -0.98, "HSE06-D3(BJ)": -0.91, "rev-vdW-DF2": -1.09, "RPBE": -0.6}], "agreement": {"margin": 0.03, "all methods but RPBE and CCSD(T) on a cluster and ωB97M-V on a cluster": {"on_each_member's_sign": {"agree": 5, "disagree": 0}, "on_each_pair's_order": {"agree": 8, "disagree": 0, "too_close_to_tell": 2}}, "all methods": {"on_each_member's_sign": {"agree": 4, "disagree": 0, "too_close_to_tell": 1}, "on_each_pair's_order": {"agree": 7, "disagree": 2, "too_close_to_tell": 1}}, "HSE06-D3(BJ) against r²SCAN+rVV10": {"on_each_member's_sign": {"agree": 5, "disagree": 0}, "on_each_pair's_order": {"agree": 9, "disagree": 0, "too_close_to_tell": 1}, "mean_difference": 0.07, "mean_absolute_difference_as_percent_of_the_mean_size": 8.5, "mean_absolute_difference_in_changes_between_members_as_percent_of_their_mean_size": 17.7}, "rev-vdW-DF2 against r²SCAN+rVV10": {"on_each_member's_sign": {"agree": 5, "disagree": 0}, "on_each_pair's_order": {"agree": 8, "disagree": 0, "too_close_to_tell": 2}, "mean_difference": -0.008, "mean_absolute_difference_as_percent_of_the_mean_size": 12.6, "mean_absolute_difference_in_changes_between_members_as_percent_of_their_mean_size": 52.3}, "RPBE against r²SCAN+rVV10": {"on_each_member's_sign": {"agree": 4, "disagree": 0, "too_close_to_tell": 1}, "on_each_pair's_order": {"agree": 7, "disagree": 2, "too_close_to_tell": 1}, "mean_difference": 0.458, "mean_absolute_difference_as_percent_of_the_mean_size": 55.3, "mean_absolute_difference_in_changes_between_members_as_percent_of_their_mean_size": 43.8}, "CCSD(T) on a cluster against r²SCAN+rVV10": {"on_each_member's_sign": {"agree": 2, "disagree": 0}, "on_each_pair's_order": {"agree": 1, "disagree": 0}, "mean_difference": 0.255, "mean_absolute_difference_as_percent_of_the_mean_size": 43.6, "mean_absolute_difference_in_changes_between_members_as_percent_of_their_mean_size": 14.3}, "ωB97M-V on a cluster against r²SCAN+rVV10": {"on_each_member's_sign": {"agree": 2, "disagree": 0}, "on_each_pair's_order": {"agree": 1, "disagree": 0}, "mean_difference": 0.21, "mean_absolute_difference_as_percent_of_the_mean_size": 35.9, "mean_absolute_difference_in_changes_between_members_as_percent_of_their_mean_size": 57.1}}}, {"quantity": "the adsorption energy, in eV", "methods_and_checks": [{"for": ["(001)-2×1 with rebonded SB steps, at two neighbouring rebonded atoms at a step's foot (bare Si and bare Si)", "(001)-2×1 with unrebonded SB steps, at two neighbouring atoms of a step's edge (bare Si and bare Si)", "(111), at two neighbouring top atoms (bare Si and bare Si)"], "about": "Plane-wave PAW DFT on slabs in the DFT code, with no zero-point terms. A learned potential proposed the structures, r²SCAN+rVV10 converged them, and any other method is a single point on those. This sort of step missed our check against measurements. Against 3 measured activation energies of hydrides' and HCl's sticking on Si(001) and Ge(001), with zero-point terms added and the lowest of our mechanisms for each, r²SCAN+rVV10 was off by 0.33 eV on average (98% of their mean size), and too low in each. On the same structures the error was 0.26 eV (77%) in HSE06-D3(BJ), 0.21 eV (62%) in rev-vdW-DF2, 0.19 eV (57%) in RPBE. An apparent activation energy of sticking is only a rough measure of the saddle's energy from the gas. RPBE has no dispersion term, so can put a state that dispersion binds, as it does a large adsorbed molecule, far too high. The methods' agreement is therefore also counted without it."}, {"for": ["(001)-2×1, at the two atoms of one dimer (bare Si and bare Si)", "(110), at two bonded surface atoms (bare Si and bare Si)"], "about": "Plane-wave PAW DFT on slabs in the DFT code, with no zero-point terms. A learned potential proposed the structures, r²SCAN+rVV10 converged them, and any other method is a single point on those. This sort of step missed our check against measurements. Against 3 measured activation energies of hydrides' and HCl's sticking on Si(001) and Ge(001), with zero-point terms added and the lowest of our mechanisms for each, r²SCAN+rVV10 was off by 0.33 eV on average (98% of their mean size), and too low in each. On the same structures the error was 0.26 eV (77%) in HSE06-D3(BJ), 0.21 eV (62%) in rev-vdW-DF2, 0.19 eV (57%) in RPBE. An apparent activation energy of sticking is only a rough measure of the saddle's energy from the gas. RPBE has no dispersion term, so can put a state that dispersion binds, as it does a large adsorbed molecule, far too high. The methods' agreement is therefore also counted without it. A value “on a cluster” is a hybrid's on the slab, corrected to the named method on a cluster that is cut from it, and so isn't independent of that hybrid's."}], "members": [{"member": "(001)-2×1 with rebonded SB steps, at two neighbouring rebonded atoms at a step's foot (bare Si and bare Si)", "r²SCAN+rVV10": -1.32, "HSE06-D3(BJ)": -1.38, "rev-vdW-DF2": -1.42, "RPBE": -1.01}, {"member": "(001)-2×1 with unrebonded SB steps, at two neighbouring atoms of a step's edge (bare Si and bare Si)", "note": "Its own record lists a doubt.", "r²SCAN+rVV10": -1.44, "HSE06-D3(BJ)": -1.53, "rev-vdW-DF2": -1.52, "RPBE": -0.97}, {"member": "(001)-2×1, at the two atoms of one dimer (bare Si and bare Si)", "r²SCAN+rVV10": -1.41, "CCSD(T) on a cluster": -1.35, "HSE06-D3(BJ)": -1.43, "rev-vdW-DF2": -1.28, "RPBE": -0.92, "ωB97M-V on a cluster": -1.47}, {"member": "(110), at two bonded surface atoms (bare Si and bare Si)", "r²SCAN+rVV10": -1.57, "CCSD(T) on a cluster": -1.52, "HSE06-D3(BJ)": -1.59, "rev-vdW-DF2": -1.43, "RPBE": -0.96, "ωB97M-V on a cluster": -1.6}, {"member": "(111), at two neighbouring top atoms (bare Si and bare Si)", "r²SCAN+rVV10": -1.42, "HSE06-D3(BJ)": -1.46, "rev-vdW-DF2": -1.52, "RPBE": -1.07}], "agreement": {"margin": 0.03, "all methods but RPBE and CCSD(T) on a cluster and ωB97M-V on a cluster": {"on_each_member's_sign": {"agree": 5, "disagree": 0}, "on_each_pair's_order": {"agree": 3, "disagree": 3, "too_close_to_tell": 4}}, "all methods": {"on_each_member's_sign": {"agree": 5, "disagree": 0}, "on_each_pair's_order": {"agree": 2, "disagree": 6, "too_close_to_tell": 2}}, "HSE06-D3(BJ) against r²SCAN+rVV10": {"on_each_member's_sign": {"agree": 5, "disagree": 0}, "on_each_pair's_order": {"agree": 7, "disagree": 0, "too_close_to_tell": 3}, "mean_difference": -0.046, "mean_absolute_difference_as_percent_of_the_mean_size": 3.2, "mean_absolute_difference_in_changes_between_members_as_percent_of_their_mean_size": 34.0}, "rev-vdW-DF2 against r²SCAN+rVV10": {"on_each_member's_sign": {"agree": 5, "disagree": 0}, "on_each_pair's_order": {"agree": 3, "disagree": 3, "too_close_to_tell": 4}, "mean_difference": -0.002, "mean_absolute_difference_as_percent_of_the_mean_size": 7.7, "mean_absolute_difference_in_changes_between_members_as_percent_of_their_mean_size": 134.0}, "RPBE against r²SCAN+rVV10": {"on_each_member's_sign": {"agree": 5, "disagree": 0}, "on_each_pair's_order": {"agree": 2, "disagree": 4, "too_close_to_tell": 4}, "mean_difference": 0.446, "mean_absolute_difference_as_percent_of_the_mean_size": 31.1, "mean_absolute_difference_in_changes_between_members_as_percent_of_their_mean_size": 139.6}, "CCSD(T) on a cluster against r²SCAN+rVV10": {"on_each_member's_sign": {"agree": 2, "disagree": 0}, "on_each_pair's_order": {"agree": 1, "disagree": 0}, "mean_difference": 0.055, "mean_absolute_difference_as_percent_of_the_mean_size": 3.7, "mean_absolute_difference_in_changes_between_members_as_percent_of_their_mean_size": 6.2}, "ωB97M-V on a cluster against r²SCAN+rVV10": {"on_each_member's_sign": {"agree": 2, "disagree": 0}, "on_each_pair's_order": {"agree": 1, "disagree": 0}, "mean_difference": -0.045, "mean_absolute_difference_as_percent_of_the_mean_size": 3.0, "mean_absolute_difference_in_changes_between_members_as_percent_of_their_mean_size": 18.8}}}, {"quantity": "the reaction energy, in eV", "methods_and_checks": [{"for": ["(001)-2×1 with rebonded SB steps, at two neighbouring rebonded atoms at a step's foot (bare Si and bare Si)", "(001)-2×1 with unrebonded SB steps, at two neighbouring atoms of a step's edge (bare Si and bare Si)", "(111), at two neighbouring top atoms (bare Si and bare Si)"], "about": "Plane-wave PAW DFT on slabs in the DFT code, with no zero-point terms. A learned potential proposed the structures, r²SCAN+rVV10 converged them, and any other method is a single point on those. This sort of step missed our check against measurements. Against 3 measured activation energies of hydrides' and HCl's sticking on Si(001) and Ge(001), with zero-point terms added and the lowest of our mechanisms for each, r²SCAN+rVV10 was off by 0.33 eV on average (98% of their mean size), and too low in each. On the same structures the error was 0.26 eV (77%) in HSE06-D3(BJ), 0.21 eV (62%) in rev-vdW-DF2, 0.19 eV (57%) in RPBE. An apparent activation energy of sticking is only a rough measure of the saddle's energy from the gas. RPBE has no dispersion term, so can put a state that dispersion binds, as it does a large adsorbed molecule, far too high. The methods' agreement is therefore also counted without it."}, {"for": ["(001)-2×1, at the two atoms of one dimer (bare Si and bare Si)", "(110), at two bonded surface atoms (bare Si and bare Si)"], "about": "Plane-wave PAW DFT on slabs in the DFT code, with no zero-point terms. A learned potential proposed the structures, r²SCAN+rVV10 converged them, and any other method is a single point on those. This sort of step missed our check against measurements. Against 3 measured activation energies of hydrides' and HCl's sticking on Si(001) and Ge(001), with zero-point terms added and the lowest of our mechanisms for each, r²SCAN+rVV10 was off by 0.33 eV on average (98% of their mean size), and too low in each. On the same structures the error was 0.26 eV (77%) in HSE06-D3(BJ), 0.21 eV (62%) in rev-vdW-DF2, 0.19 eV (57%) in RPBE. An apparent activation energy of sticking is only a rough measure of the saddle's energy from the gas. RPBE has no dispersion term, so can put a state that dispersion binds, as it does a large adsorbed molecule, far too high. The methods' agreement is therefore also counted without it. A value “on a cluster” is a hybrid's on the slab, corrected to the named method on a cluster that is cut from it, and so isn't independent of that hybrid's."}], "members": [{"member": "(001)-2×1 with rebonded SB steps, at two neighbouring rebonded atoms at a step's foot (bare Si and bare Si)", "r²SCAN+rVV10": -2.55, "HSE06-D3(BJ)": -2.5, "rev-vdW-DF2": -2.49, "RPBE": -2.12}, {"member": "(001)-2×1 with unrebonded SB steps, at two neighbouring atoms of a step's edge (bare Si and bare Si)", "note": "Its own record lists a doubt.", "r²SCAN+rVV10": -2.48, "HSE06-D3(BJ)": -2.44, "rev-vdW-DF2": -2.45, "RPBE": -1.92}, {"member": "(001)-2×1, at the two atoms of one dimer (bare Si and bare Si)", "r²SCAN+rVV10": -2.45, "CCSD(T) on a cluster": -2.39, "HSE06-D3(BJ)": -2.36, "rev-vdW-DF2": -2.2, "RPBE": -1.85, "ωB97M-V on a cluster": -2.5}, {"member": "(110), at two bonded surface atoms (bare Si and bare Si)", "r²SCAN+rVV10": -2.51, "CCSD(T) on a cluster": -2.47, "HSE06-D3(BJ)": -2.4, "rev-vdW-DF2": -2.25, "RPBE": -1.83, "ωB97M-V on a cluster": -2.51}, {"member": "(111), at two neighbouring top atoms (bare Si and bare Si)", "r²SCAN+rVV10": -2.55, "HSE06-D3(BJ)": -2.49, "rev-vdW-DF2": -2.52, "RPBE": -2.09}], "agreement": {"margin": 0.03, "all methods but RPBE and CCSD(T) on a cluster and ωB97M-V on a cluster": {"on_each_member's_sign": {"agree": 5, "disagree": 0}, "on_each_pair's_order": {"agree": 7, "disagree": 0, "too_close_to_tell": 3}}, "all methods": {"on_each_member's_sign": {"agree": 5, "disagree": 0}, "on_each_pair's_order": {"agree": 6, "disagree": 0, "too_close_to_tell": 4}}, "HSE06-D3(BJ) against r²SCAN+rVV10": {"on_each_member's_sign": {"agree": 5, "disagree": 0}, "on_each_pair's_order": {"agree": 7, "disagree": 0, "too_close_to_tell": 3}, "mean_difference": 0.07, "mean_absolute_difference_as_percent_of_the_mean_size": 2.8, "mean_absolute_difference_in_changes_between_members_as_percent_of_their_mean_size": 66.7}, "rev-vdW-DF2 against r²SCAN+rVV10": {"on_each_member's_sign": {"agree": 5, "disagree": 0}, "on_each_pair's_order": {"agree": 7, "disagree": 0, "too_close_to_tell": 3}, "mean_difference": 0.126, "mean_absolute_difference_as_percent_of_the_mean_size": 5.0, "mean_absolute_difference_in_changes_between_members_as_percent_of_their_mean_size": 251.9}, "RPBE against r²SCAN+rVV10": {"on_each_member's_sign": {"agree": 5, "disagree": 0}, "on_each_pair's_order": {"agree": 6, "disagree": 0, "too_close_to_tell": 4}, "mean_difference": 0.546, "mean_absolute_difference_as_percent_of_the_mean_size": 21.8, "mean_absolute_difference_in_changes_between_members_as_percent_of_their_mean_size": 237.0}, "CCSD(T) on a cluster against r²SCAN+rVV10": {"on_each_member's_sign": {"agree": 2, "disagree": 0}, "on_each_pair's_order": {"agree": 1, "disagree": 0}, "mean_difference": 0.05, "mean_absolute_difference_as_percent_of_the_mean_size": 2.0, "mean_absolute_difference_in_changes_between_members_as_percent_of_their_mean_size": 33.3}, "ωB97M-V on a cluster against r²SCAN+rVV10": {"on_each_member's_sign": {"agree": 2, "disagree": 0}, "on_each_pair's_order": {"agree": 0, "disagree": 0, "too_close_to_tell": 1}, "mean_difference": -0.025, "mean_absolute_difference_as_percent_of_the_mean_size": 1.0, "mean_absolute_difference_in_changes_between_members_as_percent_of_their_mean_size": 83.3}}}]}